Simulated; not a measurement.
{"formula": "C16H14CuIN2S3", "space_group": "P-1", "property": "effective masses", "method": {"name": "r²SCAN+rVV10 without spin–orbit coupling or phonons, as the bare bands' conductivity masses, averaged over each edge's carriers at 300 K", "program": "The DFT code and BoltzTraP2 26.3.1"}, "notes": ["A carrier's mass is the harmonic mean over directions.", "The distance to the next band is the least at one k-point, among the states within 0.1 eV of the edge.", "A density-of-states mass gives the effective density of states at 300 K, and can lie under the conductivity mass where a band isn't parabolic.", "Spin–orbit coupling on its heavy atoms can change the masses markedly.", "Values are capped at 50 mₑ. A heavier mass is only rough, and the interpolation's noise can make it far too light.", "Coordinates of k are in the reciprocal axes of the conventional cell.", "The remaining notes are on the crystal's structure and ground state.", "r²SCAN binds monovalent Cu in halides too weakly against divalent Cu and the metal, by 0.3 to 0.5 eV for each Cu atom in our tests against measurement. So it makes the real CuCl, CuBr and CuI unstable, and halides with less Cu too stable.", "r²SCAN+rVV10 puts Cu's and Ag's filled d levels too high, so such a compound's gap is typically 0.6 to 1.1 eV too narrow, and can close."], "caution": "Some of these results are doubtful; see the notes after them.", "values": {"electron_mass_mₑ": 4.8, "electron_masses_by_direction_mₑ": {"at 13° from [10−1]": 3.2, "at 19° from [1−11]": 4.4, "at 13° from [110]": 11}, "electron_density_of_states_mass_mₑ": 3.9, "effective_density_of_conduction_states_at_300_K_per_cm3": 1.9e+20, "conduction_bottom_at": "zone-boundary point k = (0, 0, 0.5)", "distance_to_the_next_conduction_band_eV": 0.04, "hole_mass_mₑ": 28, "hole_masses_by_direction_mₑ": {"along a": 9.5, "at 10° from [01−1]": "over 50", "at 12° from [1−1−1]": "over 50"}, "hole_density_of_states_mass_mₑ": 12, "effective_density_of_valence_states_at_300_K_per_cm3": 1e+21, "valence_top_at": "zone-boundary point k = (0.5, 0, 0)", "distance_to_the_next_valence_band_eV": 0.04}, "structure": {"cell": {"a": 8.14, "b": 10.329, "c": 11.171, "alpha": 74.34, "beta": 73.54, "gamma": 80.7}, "sites": [["N", "2i", 0.1749, 0.2622, 0.142], ["N", "2i", 0.2238, 0.5531, 0.7588], ["H", "2i", -0.0113, 0.1347, 0.1721], ["H", "2i", 0.0637, 0.3458, 0.6554], ["H", "2i", 0.1681, 0.1654, 0.8462], ["H", "2i", 0.1716, 0.6912, 0.5993], ["H", "2i", 0.178, 0.9241, 0.2019], ["H", "2i", 0.2038, 0.1995, 0.389], ["H", "2i", 0.2233, 0.9912, 0.8933], ["H", "2i", 0.2817, 0.344, 0.6453], ["H", "2i", 0.3033, 0.847, 0.7118], ["H", "2i", 0.3045, 0.4079, 0.9031], ["H", "2i", 0.3835, 0.3682, 0.1121], ["H", "2i", 0.3866, 0.5945, 0.2076], ["H", "2i", 0.4069, 0.8285, 0.8727], ["H", "2i", 0.4726, 0.7042, 0.4749], ["Cu", "2i", 0.005, 0.421, 0.1198], ["C", "2i", 0.123, 0.138, 0.1658], ["C", "2i", 0.1928, 0.3227, 0.5972], ["C", "2i", 0.222, 0.1787, 0.5861], ["C", "2i", 0.2227, 0.1373, 0.4794], ["C", "2i", 0.23, 0.0203, 0.1815], ["C", "2i", 0.2522, 0.0676, 0.6889], ["C", "2i", 0.2575, 0.0816, 0.8172], ["C", "2i", 0.2772, 0.9466, 0.6545], ["C", "2i", 0.2736, 0.6304, 0.6397], ["C", "2i", 0.3424, 0.268, 0.1318], ["C", "2i", 0.348, 0.4727, 0.8084], ["C", "2i", 0.405, 0.0272, 0.1689], ["C", "2i", 0.4277, 0.4421, 0.3755], ["C", "2i", 0.4439, 0.6371, 0.5697], ["C", "2i", 0.46, 0.1555, 0.1432], ["C", "2i", 0.4799, 0.5285, 0.2539], ["S", "2i", 0.2073, 0.4465, 0.4464], ["S", "2i", 0.2621, 0.9664, 0.5014], ["S", "2i", 0.4653, 0.1249, 0.8197], ["I", "2i", 0.1339, 0.6532, 0.0545]], "relaxed_in": "r²SCAN+rVV10", "starting_structure": "a measured one from the Crystallography Open Database"}, "ground_state": {"method": "r²SCAN+rVV10", "program": "dft", "energy_above_hull_meV_per_atom": 220, "magnetic_order": "none"}, "notes_on_the_results": {"notes": ["Holes, whose edge lies at the zone-boundary point k = (0.5, 0, 0): 9.46 mₑ along a, 520 at 10° from [01−1] and 1200 at 12° from [1−1−1], with a harmonic mean of 27.7. Their density-of-states mass, with all bands and valleys, is 11.7 mₑ. At the edge's own wavevector, the next band lies 0.14 eV lower. Among the states within 0.1 eV of the edge, that vertical distance falls to about 0.04 eV.", "The remaining notes are on the crystal's structure and ground state.", "Its volume ends 6% smaller than in the measured structure from which it began. The calculation leaves out thermal and zero-point expansion."], "on_the_method": {"known_error": "We have no test on bands as narrow as its electrons' and holes', whose masses depend strongly on the functional, and whose real carriers often hop as small polarons."}}, "run_times": {"this_property": ["r²SCAN+rVV10 single point with band energies, 6 runs (74 atoms, 12 k-points): from 14 s (bands at 1 k-point) to 1.8 min (bands at 320 k-points) on 16 vCPUs (AMD EPYC), summing to 6.0 min.", "BoltzTraP2, band interpolation and Boltzmann transport (74 atoms, 9 bands, 308 irreducible k-points): 4 s on 4 vCPUs (AMD EPYC).", "Together these used 96 vCPU-minutes."]}}